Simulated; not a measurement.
{"formula": "LaAgTiO4", "space_group": "P4/nmm", "property": "vacancy", "of": {"defect": "La vacancy", "charge": 0}, "method": {"name": "r²SCAN supercell, relaxed in a fixed cell", "program": "dft", "known_error": "In 25 pure metals the vacancy's energy was 0.3 eV from the measured one on average and up to 1.1 eV off, and five vacancies other than O's in compounds with a gap were 0.2 to 1.1 eV too low; no alloy or metallic compound was checked, and of magnetic compounds only two oxides, whose O vacancies were 0.3 and 0.9 eV too high."}, "notes": ["Only the neutral defect was calculated, though in a crystal with a gap a charged one may cost less.", "The remaining notes are on the crystal's structure and ground state.", "r²SCAN puts Cu's and Ag's filled d levels too high, so such a compound's gap is typically 0.8 to 1.5 eV too narrow, and can close."], "values": {"formation_energy_with_its_atom_put_in_its_element_eV": null, "element_as": null, "change_of_net_moment_muB": null}, "structure": {"origin_choice": 2, "cell": {"a": 3.717, "c": 13.532}, "sites": [["Ag", "2c", 0.25, 0.25, 0.0759], ["La", "2c", 0.25, 0.25, 0.3923], ["Ti", "2c", 0.25, 0.25, 0.7739], ["O", "2c", 0.25, 0.25, 0.5692], ["O", "2c", 0.25, 0.25, 0.9046], ["O", "4f", 0.75, 0.25, 0.2649]], "relaxed_in": "r²SCAN", "starting_structure": "a measured one from the Crystallography Open Database"}, "ground_state": {"method": "r²SCAN", "program": "dft", "energy_above_hull_meV_per_atom": 83, "magnetic_order": "none"}, "notes_on_the_results": {"notes": ["Its energy isn't settled. Of the 69 atoms over 5.2 Å away, it moves 9 by more than the 0.5 Å that is allowed. The largest such move is Ag's 1.07 Å, so the supercell may be too small for it, or the crystal unstable. In a supercell of 112 atoms that repeats every 10.5 Å, the calculation gave 12.01 eV for the vacancy, against double hcp La (space group P6_3/mmc). Relaxed again without the vacancy, the supercell stays 0.07 eV above the undistorted crystal, so the vacancy is set against the undistorted one, with only 0.05 eV taken off for that. The cell's net moment changed by 1.00 μB. A lone vacancy's energy in this crystal may be very different, so nothing here counts as a value. A learned potential (PET-OMat) gave DFT its first guess. Seven further starting structures for DFT had a new bond between two of the vacancy's anions, or one anion moved into the empty site. One of the second kind gave the lowest form."]}, "run_times": {"this_property": ["The learned potential PET-OMat, relaxations of a supercell with a vacancy (111 atoms, 1 defect position): 2.5 min on 16 vCPUs (AMD EPYC).", "r²SCAN relaxation in a fixed cell, 21 runs (4 k-points): from 59 s (111 atoms, spin-polarised, 6 steps) to 4.5 min (111 atoms, spin-polarised, 20 steps) on 16 vCPUs (AMD EPYC), summing to 47 min.", "r²SCAN single point, 24 runs: from 30 s (111 atoms, 4 k-points, spin-polarised) to 3.9 min (111 atoms, 18 k-points, spin-polarised) on 16 vCPUs (AMD EPYC), summing to 29 min.", "r²SCAN single point, 2 runs (14 atoms): 8 s (32 k-points) and 12 s (144 k-points) on 4 vCPUs (AMD EPYC).", "Together these used 21 vCPU-hours.", "Its runs, timed or not, include those on the perfect crystal, but not any shared ones behind its element's energy."]}}